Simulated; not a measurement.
{"formula": "Rh", "space_group": "Fm-3m", "property": "relaxed structure and ground state", "method": {"name": "vdW-DF2", "program": "VASP 6.6.1", "in_general": "The crystal is relaxed with density functional theory in VASP, a plane-wave PAW code, using vdW-DF2, a nonlocal van der Waals functional, with spin. DFT starts from a learned potential's guess (PET-MAD or PET-OMat) where that lies near the starting structure, and from the starting structure too where the guess goes far. A few collinear magnetic orders are tried wherever a moment survives, and the relaxation keeps the starting symmetry unless such an order lowers it. All this is at 0 K, for perfectly ordered crystals, without zero-point energy, spin–orbit coupling or a Hubbard U. VASP gives the energies, forces and stresses, and our own optimiser moves the atoms and the cell, with the stress corrected for the finite cutoff."}, "structure": {"cell": {"a": 3.947}, "sites": [["Rh", "4a", 0, 0, 0]], "relaxed_in": "vdW-DF2", "starting_structure": "a measured one from the Crystallography Open Database", "before_relaxation": {"space_group": "Fm-3m", "cell": {"a": 3.803}, "sites": [["Rh", "4a", 0, 0, 0]]}}, "values": {"volume_Å3_per_atom": 15.37, "density_g_per_cm3": 11.12, "formation_energy_eV_per_atom": 0.0, "band_gap_eV": 0.0, "magnetic_order": "none"}, "measured": ["Measured at an unlisted temperature: a = 3.803 Å (Wyckoff, Crystal Structures, volume 1, 1963; COD 9008482). The relaxed volume is 11.8% larger."], "notes_on_the_results": {"notes": ["Relaxed Rh: space group Fm-3m, 1 atom in the primitive cell, 15.37 Å³ per atom, 11.12 g/cm³", "Neighbours: Rh has 12 Rh at 2.79 Å [cuboctahedron].", "Formation energy: 0.000 eV per atom, from fcc Rh (space group Fm-3m).", "Magnetism: no moments. No lower state came from starting with parallel or opposed spins.", "Band gap (vdW-DF2): none, so it is a metal. The density of states at the Fermi level, averaged over about 0.1 eV, is 1.56 per eV per atom."]}, "run_times": {"this_calculation": ["VASP, vdW-DF2 single point, 5 runs (light settings): from 13 s (1 atom, 14×14×14 k-mesh) to 48 s (2 atoms, 1,372 k-points, spin-polarised) on 16 vCPUs, summing to 2.2 min.", "The learned potential PET-OMat, finite-difference Hessian to precondition DFT's relaxation, 2 runs (1 atom): 9 s each on 4 vCPUs (Intel Xeon).", "VASP, vdW-DF2 relaxation, 2 runs (1 atom, 3 steps): 36 s (15×15×15 k-mesh) and 50 s (19×19×19 k-mesh) on 16 vCPUs.", "VASP, vdW-DF2 single point with band energies (1 atom, 14×14×14 k-mesh, bands at 232 k-points): 23 s on 16 vCPUs (Intel Xeon).", "Together these used 65 vCPU-minutes."]}}